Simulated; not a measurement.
{"formula": "SrNi2(AsO4)2", "space_group": "R-3", "property": "electronic permittivity and Born charges", "method": {"name": "HSE06 perturbation theory, with the ions held, on the structure from r²SCAN+U (U = 2.4 eV on Ni), in its magnetic order and averaged over that order's domains", "program": "dft", "known_error": "In our tests of HSE06 on 15 magnetic insulators, beside four in which it gave no value or didn't finish, the electronic permittivity was typically 6% from the measured one, and no crystal's mean error was much over 10%, except in two compounds of Eu, whose values were 20 and 51% too high."}, "notes": ["The indices and the reflectance, at normal incidence, hold well below the gap and above the vibrations, and the polarisability is by Clausius and Mossotti's relation. A single permittivity is a mean over directions, and the single index and the reflectance follow from the mean electronic permittivity. The principal indices are listed lowest first, and the birefringence is their spread.", "Tensors have x along a and y in the plane of a and b, and a Born tensor is that of the atom at its site's listed position, with a row for each direction of the field. An element's sites are numbered in the structure's order.", "The structure's stability wasn't tested in HSE06.", "The remaining notes are on the crystal's structure and ground state.", "In our tests on oxides of divalent Mn or Ni, the gap in r²SCAN with a U was mostly too narrow, by up to 1.8 eV.", "r²SCAN+U can choose the wrong magnetic order, or give one to a crystal that really has none."], "caution": "Some of these results are doubtful; see the notes after them.", "values": {"electronic_permittivity": 3.39, "refractive_index": 1.84, "principal_refractive_indices": [1.807, 1.858, 1.858], "birefringence": 0.051, "reflectance_below_the_gap": 0.088, "electronic_polarisability_Å3_per_formula_unit": 16.6, "electronic_permittivity_tensor": [[3.45, 0, 0], [0, 3.45, 0], [0, 0, 3.27]], "born_charges_e": [{"site": "Sr", "mean": 2.64, "tensor": [[2.6, 0.03, 0], [-0.03, 2.6, 0], [0, 0, 2.7]]}, {"site": "Ni", "mean": 2.13, "tensor": [[2.26, 0, 0], [0, 2.26, 0], [0, 0, 1.87]]}, {"site": "As", "mean": 3.52, "tensor": [[3.53, -0.03, 0], [0.03, 3.53, 0], [0, 0, 3.49]]}, {"site": "O1", "mean": -1.6, "tensor": [[-1.42, 0, 0], [0, -1.42, 0], [0, 0, -1.97]]}, {"site": "O2", "mean": -1.79, "tensor": [[-1.66, -0.3, 0.35], [-0.31, -2.13, 0.5], [0.31, 0.43, -1.58]]}]}, "structure": {"cell": {"a": 4.939, "c": 22.306}, "sites": [["Sr", "3a", 0, 0, 0], ["Ni", "6c", 0, 0, 0.17], ["As", "6c", 0, 0, 0.4216], ["O", "6c", 0, 0, 0.3474], ["O", "18f", 0.0113, 0.3308, 0.1123]], "relaxed_in": "r²SCAN+U (U = 2.4 eV on Ni)", "starting_structure": "a calculated one from the Open Quantum Materials Database"}, "ground_state": {"method": "r²SCAN+U", "program": "dft", "energy_above_hull_meV_per_atom": 5, "magnetic_order": "antiferromagnetic"}, "notes_on_the_results": {"notes": ["The field's k-mesh was a little too coarse. So HSE06's response is corrected by half of the change that PBEsol+U shows from that mesh to a converged one, since HSE06's electronic permittivity changed by about that share in our tests. Uncorrected, the mean electronic permittivity is 3.37."]}, "run_times": {"this_property": ["HSE06 single point (26 atoms, 12 k-points, spin-polarised): 29 s on 16 vCPUs (Intel Xeon).", "HSE06 DFPT permittivity and Born charges with their ground state (26 atoms, 12 k-points, spin-polarised): 27 min on 32 vCPUs (AMD EPYC).", "PBEsol+U single point, 2 runs (26 atoms, spin-polarised): 9 s (36 k-points) and 16 s (128 k-points) on 16 vCPUs (AMD EPYC).", "PBEsol+U single point with band energies (26 atoms, 128 k-points, bands at 154 k-points, spin-polarised): 4 s on one H100 GPU.", "PBEsol+U single point with band energies (26 atoms, 128 k-points, bands at 7 k-points, spin-polarised): 90 s on 4 vCPUs (AMD EPYC).", "PBEsol+U DFPT permittivity and Born charges with their ground state (26 atoms, 12 k-points, spin-polarised): 85 s on 16 vCPUs (AMD EPYC).", "PBEsol+U DFPT permittivity and Born charges with their ground state (26 atoms, 36 k-points, 96-point k-mesh for the field's response in a reduced basis, spin-polarised): 2.9 min on one H100 GPU.", "Together these used 15 vCPU-hours and 3.0 min of an H100."]}}